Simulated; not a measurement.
{"formula": "Si3P4", "space_group": "P-43m", "property": "point defect", "of": {"defect": "C on P's site"}, "method": {"name": "HSE06 supercell at one k-point, with the atoms held where r²SCAN left them after a search in PBEsol, and corrected for its size", "program": "VASP 6.6.1, with our DFT code for the band gap and the permittivities, and pydefect 0.10.1 for the correction"}, "notes": ["Charges from +1 to −1 were calculated, in a supercell of 56 atoms whose images lie 10.2 Å apart. There, at one mean-value k-point, away from Γ, VASP relaxed eight defect structures with PBEsol, and then, with r²SCAN, the best at each charge that the defect held. A relaxation stops, often at its first step in the second functional, once it is predicted to gain under 4 meV more in the first or 8 meV in the second, and that gain is counted. One that runs out of steps may have up to 50 meV left. The size correction (after Kumagai and Oba) uses a static permittivity of 13.1.", "Only the nearest neighbours are listed, so longer bonds may be left out."], "values": {"host_band_gap_eV": 1.02, "stable_charges": [0, -1], "transition_levels": [{"charges": "0/-1", "above_valence_band_eV": 0.52, "below_conduction_band_eV": 0.49}]}, "structure": {"cell": {"a": 5.083}, "sites": [["Si", "3c", 0, 0.5, 0.5], ["P", "4e", 0.2274, 0.2274, 0.2274]], "relaxed_in": "r²SCAN", "starting_structure": "a calculated one from the Alexandria database"}, "ground_state": {"method": "r²SCAN", "program": "our DFT code", "energy_above_hull_meV_per_atom": 31, "magnetic_order": "none"}, "notes_on_the_results": {"notes": ["VASP then ran HSE06 on two of the defect's structures and on the perfect cell, with the atoms held. Those are the states that were stable in r²SCAN or might become so, and the hybrid hasn't tested any other charge. The valence-band top is the perfect cell's highest level, moved by r²SCAN's step from its k-point to the true top, and the gap of 1.0 eV is HSE06's by our DFT code.", "As the Fermi level rises through the gap, the defect's charge goes from 0 to −1. (0/−1) lies 0.52 eV above the valence-band top and 0.49 eV below the conduction-band bottom. No positive state was found to be stable in the gap.", "Counting from the valence-band top, the study from r²SCAN's energies, in the same gap, has (0/−1) at 0.61 eV.", "At a charge of −1, it has 3 Si at 1.84 Å, where P had 3 Si at 2.27 Å, and lies 0.5 Å off the site. At a charge of 0, with one unpaired electron and 54% of the atoms' spin on one C, it has 3 Si at 1.89 Å, where P had 3 Si at 2.27 Å, and lies 0.6 Å off the site.", "The remaining notes are on the crystal's structure and ground state.", "At its size, the gap in r²SCAN is typically 20 to 40% too narrow, by our tests, and can be under half the real one."], "on_the_method": {"known_error": "Only two deep acceptors' levels were checked, which were 0.06 and 0.13 eV deeper than measured."}}, "run_times": {"this_property": ["Our DFT code, r²SCAN single point (7 atoms, 5×5×5 k-mesh): 3 s on 4 vCPUs (Intel Xeon 6975P-C).", "Our DFT code, HSE06 single point with band energies (7 atoms, 108 k-points, bands at 2 k-points): 15 s on 16 vCPUs (AMD EPYC).", "Our DFT code, r²SCAN single point with band energies (7 atoms, 128 k-points, bands at 4 k-points): 4 s on 4 vCPUs (AMD EPYC).", "Our DFT code, r²SCAN DFPT Γ-point phonons, permittivity and Born charges with their ground state (7 atoms, 500 k-points, 14×14×14 k-mesh for the density and further k-points of its own for the field's response): 45 s on 16 vCPUs (AMD EPYC).", "pydefect, finite-size charge corrections, 14 runs: 2 to 3 s each on 4 vCPUs (AMD EPYC), summing to 29 s.", "Its runs, timed or not, include those on the perfect crystal, and the semilocal search for the defect's structures."]}}